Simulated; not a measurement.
{"formula": "NH4GdP4O12", "space_group": "C2/c", "property": "electronic permittivity and Born charges", "method": {"name": "HSE06 perturbation theory, with the ions held, on the structure from r²SCAN, in its magnetic order", "program": "dft", "known_error": "In our tests of HSE06 on 15 magnetic insulators, beside four in which it gave no value or didn't finish, the electronic permittivity was typically 6% from the measured one, and no crystal's mean error was much over 10%, except in two compounds of Eu, whose values were 20 and 51% too high, but no tested crystal was molecular or hydrogen-bonded."}, "notes": ["The indices and the reflectance, at normal incidence, hold well below the gap and above the vibrations, and the polarisability is by Clausius and Mossotti's relation. A single permittivity is a mean over directions, and the single index and the reflectance follow from the mean electronic permittivity. The principal indices are listed lowest first, and the birefringence is their spread.", "Tensors have x along a and y in the plane of a and b, and a Born tensor is that of the atom at its site's listed position, with a row for each direction of the field. An element's sites are numbered in the structure's order.", "The structure's stability wasn't tested in HSE06.", "The remaining notes are on the crystal's structure and ground state.", "The gap in r²SCAN is typically 20 to 30% too narrow, by our tests.", "r²SCAN can choose the wrong magnetic order, or give one to a crystal that really has none."], "caution": "The crystal's structure or ground state is in some doubt; see the notes after the results.", "values": {"electronic_permittivity": 2.58, "refractive_index": 1.61, "principal_refractive_indices": [1.604, 1.606, 1.61], "birefringence": 0.006, "reflectance_below_the_gap": 0.054, "electronic_polarisability_Å3_per_formula_unit": 19.9, "electronic_permittivity_tensor": [[2.58, 0, -0.01], [0, 2.58, 0], [-0.01, 0, 2.58]], "born_charges_e": [{"site": "N", "mean": -0.69, "tensor": [[-0.53, 0, -0.04], [0, -0.8, 0], [0.09, 0, -0.74]]}, {"site": "H1", "mean": 0.54, "tensor": [[0.31, -0.16, 0.13], [-0.13, 0.72, -0.34], [0.09, -0.36, 0.59]]}, {"site": "H2", "mean": 0.48, "tensor": [[0.54, 0.17, -0.13], [0.21, 0.45, -0.16], [-0.16, -0.14, 0.46]]}, {"site": "Gd", "mean": 4.17, "tensor": [[4.2, 0, 0.34], [0, 3.84, 0], [-0.21, 0, 4.46]]}, {"site": "P1", "mean": 3.66, "tensor": [[3.66, -0.09, -0.31], [-0.27, 4.01, 0.2], [0.41, 0.23, 3.31]]}, {"site": "P2", "mean": 3.68, "tensor": [[3.95, 0.33, -0.14], [-0.26, 3.57, 0.32], [-0.23, 0.19, 3.52]]}, {"site": "O1", "mean": -1.67, "tensor": [[-1.22, -0.06, 0.02], [-0.03, -2.03, 0.94], [-0.06, 0.82, -1.75]]}, {"site": "O2", "mean": -1.71, "tensor": [[-1.61, -0.93, 0.19], [-0.98, -2.4, 0.39], [0.08, 0.32, -1.12]]}, {"site": "O3", "mean": -1.81, "tensor": [[-2.41, -1.16, 0.47], [-1.06, -1.96, 0.19], [0.29, 0.15, -1.04]]}, {"site": "O4", "mean": -1.69, "tensor": [[-1.33, -0.13, -0.59], [-0.04, -1.48, -0.33], [-0.4, -0.26, -2.25]]}, {"site": "O5", "mean": -1.63, "tensor": [[-1.77, -0.05, -0.53], [0.05, -1.28, 0.17], [-0.64, -0.02, -1.84]]}, {"site": "O6", "mean": -1.61, "tensor": [[-1.97, 0.28, 0.73], [0.34, -1.12, -0.25], [0.69, -0.24, -1.73]]}]}, "structure": {"cell": {"a": 7.851, "b": 12.494, "c": 10.505, "beta": 110.31}, "sites": [["N", "4e", 0, 0.1804, 0.25], ["H", "8f", 0.0574, 0.1306, 0.3321], ["H", "8f", 0.0985, 0.2271, 0.2344], ["Gd", "4e", 0, 0.8801, 0.25], ["P", "8f", 0.0403, 0.3297, 0.9974], ["P", "8f", 0.2172, 0.4784, 0.437], ["O", "8f", 0.0559, 0.2441, 0.5998], ["O", "8f", 0.0689, 0.4281, 0.9104], ["O", "8f", 0.1001, 0.3737, 0.4347], ["O", "8f", 0.1453, 0.0079, 0.424], ["O", "8f", 0.2087, 0.3021, 0.1128], ["O", "8f", 0.2238, 0.0283, 0.682]], "relaxed_in": "r²SCAN", "starting_structure": "a measured one from the Crystallography Open Database"}, "ground_state": {"method": "r²SCAN", "program": "dft", "energy_above_hull_meV_per_atom": 0, "magnetic_order": "ferromagnetic", "kind_of_order_is_decided_in_this_method": false}, "notes_on_the_results": {"notes": ["The remaining notes are on the crystal's structure and ground state.", "The magnetic order is undecided, since the lowest states are too close to rank with confidence."]}, "run_times": {"this_property": ["HSE06 single point (44 atoms, 9 k-points, spin-polarised): 57 s on 16 vCPUs (Intel Xeon).", "HSE06 DFPT permittivity and Born charges with their ground state (44 atoms, 9 k-points, further k-points of its own for the field's response, spin-polarised): 9.4 min on 32 vCPUs (Intel Xeon).", "Together these used 5.2 vCPU-hours."]}}